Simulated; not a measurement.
{"formula": "C16H14O10", "space_group": "P-1", "property": "band gap under pressure", "method": {"name": "r²SCAN+rVV10, from cells of slightly less and more volume with the shape and atoms relaxed, at 0 K", "program": "dft", "known_error": "In our tests of r²SCAN on nine mostly stiff crystals without moments, the gap's dE/d ln V was on average 1.0 eV from the measured one and its dE/dP 7 meV per GPa, though a soft crystal's error per GPa can be many times that."}, "notes": ["Its molecules, chains or layers are only weakly bound to one another, so the modulus, and any slope per GPa, is rough.", "The remaining notes are on the crystal's structure and ground state.", "In a crystal of molecules, the gap in r²SCAN+rVV10 was typically 35 to 45% narrower than by G₀W₀ in our tests."], "caution": "The crystal's structure or ground state is in some doubt; see the notes after the results.", "structure": {"cell": {"a": 6.083, "b": 5.791, "c": 10.896, "alpha": 91.76, "beta": 92.79, "gamma": 112.65}, "sites": [["C", "2i", 0.0141, 0.1198, 0.1651], ["C", "2i", 0.037, 0.7387, 0.6265], ["C", "2i", 0.0476, 0.9247, 0.9618], ["C", "2i", 0.0768, 0.7411, 0.7625], ["C", "2i", 0.203, 0.8226, 0.0132], ["C", "2i", 0.2266, 0.633, 0.8162], ["C", "2i", 0.2886, 0.6781, 0.9417], ["C", "2i", 0.2991, 0.4545, 0.745], ["H", "2i", 0.1304, 0.0426, 0.2107], ["H", "2i", 0.1942, 0.311, 0.5047], ["H", "2i", 0.2574, 0.852, 0.1103], ["H", "2i", 0.267, 0.8172, 0.3872], ["H", "2i", 0.4014, 0.595, 0.9854], ["H", "2i", 0.4638, 0.6918, 0.2617], ["H", "2i", 0.5198, 1.0105, 0.3669], ["O", "2i", 0.1794, 0.3325, 0.6533], ["O", "2i", 0.2036, 0.7953, 0.5589], ["O", "2i", 0.1853, 0.3149, 0.4131], ["O", "2i", 0.3792, 0.8804, 0.3236], ["O", "2i", 0.4906, 0.4305, 0.7917]], "relaxed_in": "r²SCAN+rVV10", "starting_structure": "a measured one from the Crystallography Open Database"}, "values": {"gap_slope_with_pressure_meV_per_GPa": -118, "gap_slope_with_log_volume_eV": 1.89, "least_direct_gap_slope_with_log_volume_eV": 2.16, "hydrostatic_bulk_modulus_GPa": 16.0}, "ground_state": {"method": "r²SCAN+rVV10", "program": "dft", "energy_above_hull_meV_per_atom": 139, "band_gap_eV": 2.68, "magnetic_order": "none"}, "notes_on_the_results": {"notes": ["With 2% less and more volume (steps of 0.02 in ln V), and the shape and atoms relaxed, the pressure changes by +0.35 and −0.30 GPa, which is a bulk modulus of 16.0 GPa. Each 1% of volume changes a by 0.31%, b by 0.43% and c by 0.10%, and the angles too.", "The r²SCAN+rVV10 gap changes by −38 meV when squeezed and by +37 meV when stretched, so dE/d ln V is 1.89 eV and dE/dP is −117.9 meV per GPa.", "The least direct gap changes by −46 meV when squeezed and by +40 meV when stretched, so its dE/d ln V is 2.16 eV and its dE/dP is −134.8 meV per GPa.", "The remaining notes are on the crystal's structure and ground state.", "The crystal's relaxation moved far from the starting structure.", "Its volume ends 9% smaller and its cell's b ends 13% shorter than in the measured structure from which it began. The calculation leaves out thermal and zero-point expansion."]}, "run_times": {"this_property": ["r²SCAN+rVV10 relaxation in a fixed cell, 11 runs (40 atoms, 120 k-points): from 13 s (1 step) to 96 s (7 steps) on 16 vCPUs, summing to 10 min.", "r²SCAN+rVV10 single point with band energies, 3 runs (40 atoms, 32 k-points): from 11 s (bands at 62 k-points) to 14 s (bands at 56 k-points) on 16 vCPUs, summing to 38 s.", "Together these used 2.9 vCPU-hours."]}}